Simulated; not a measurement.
{"series": "dissociative adsorption, as the crystal changes (reaction: SiH₃Cl(g) → SiH₃* + Cl*; face: (110); cover of the other sites: H; site: two bonded surface atoms)", "what_changes": "the crystal", "about": "These values are gathered from the members' own records, and the series may have further members that aren't given here. A pair of members is compared in the methods that have both. The methods disagree on it if two put it in opposite orders, each by more than any stated margin, and it's otherwise too close to tell if one is within that margin. Signs are counted likewise. A percentage is null where the mean size is within the margin. Agreement between methods doesn't show that they're right.", "quantities": [{"quantity": "the barrier from the lowest earlier minimum on the surface to the saddle, in eV", "methods_and_checks": ["Plane-wave PAW DFT on slabs in the DFT code, with no zero-point terms. A learned potential proposed the structures, r²SCAN+rVV10 converged them, and any other method is a single point on those. This sort of step missed our check against measurements. Against 3 measured activation energies of hydrides' and HCl's sticking on Si(001) and Ge(001), with zero-point terms added and the lowest of our mechanisms for each, r²SCAN+rVV10 was off by 0.33 eV on average (98% of their mean size), and too low in each. On the same structures the error was 0.26 eV (77%) in HSE06-D3(BJ), 0.21 eV (62%) in rev-vdW-DF2, 0.19 eV (57%) in RPBE. An apparent activation energy of sticking is only a rough measure of the saddle's energy from the gas. RPBE has no dispersion term, so can put a state that dispersion binds, as it does a large adsorbed molecule, far too high. The methods' agreement is therefore also counted without it. A value “on a cluster” is a hybrid's on the slab, corrected to the named method on a cluster that is cut from it, and so isn't independent of that hybrid's."], "members": [{"member": "Ge, at two bonded surface atoms (bare Ge and bare Ge)", "r²SCAN+rVV10": 0.46, "CCSD(T) on a cluster": 0.59, "HSE06-D3(BJ)": 0.5, "rev-vdW-DF2": 0.57, "RPBE": 0.61, "ωB97M-V on a cluster": 0.6}, {"member": "Si, at two bonded surface atoms (bare Si and bare Si)", "r²SCAN+rVV10": 0.13, "CCSD(T) on a cluster": 0.21, "HSE06-D3(BJ)": 0.11, "rev-vdW-DF2": 0.16, "RPBE": 0.16, "ωB97M-V on a cluster": 0.2}], "agreement": {"margin": 0.03, "all methods but CCSD(T) on a cluster and RPBE and ωB97M-V on a cluster": {"on_each_member's_sign": {"agree": 2, "disagree": 0}, "on_each_pair's_order": {"agree": 1, "disagree": 0}}, "all methods": {"on_each_member's_sign": {"agree": 2, "disagree": 0}, "on_each_pair's_order": {"agree": 1, "disagree": 0}}, "HSE06-D3(BJ) against r²SCAN+rVV10": {"on_each_member's_sign": {"agree": 2, "disagree": 0}, "on_each_pair's_order": {"agree": 1, "disagree": 0}, "mean_difference": 0.01, "mean_absolute_difference_as_percent_of_the_mean_size": 10.2, "mean_absolute_difference_in_changes_between_members_as_percent_of_their_mean_size": 18.2}, "rev-vdW-DF2 against r²SCAN+rVV10": {"on_each_member's_sign": {"agree": 2, "disagree": 0}, "on_each_pair's_order": {"agree": 1, "disagree": 0}, "mean_difference": 0.07, "mean_absolute_difference_as_percent_of_the_mean_size": 23.7, "mean_absolute_difference_in_changes_between_members_as_percent_of_their_mean_size": 24.2}, "CCSD(T) on a cluster against r²SCAN+rVV10": {"on_each_member's_sign": {"agree": 2, "disagree": 0}, "on_each_pair's_order": {"agree": 1, "disagree": 0}, "mean_difference": 0.105, "mean_absolute_difference_as_percent_of_the_mean_size": 35.6, "mean_absolute_difference_in_changes_between_members_as_percent_of_their_mean_size": 15.2}, "RPBE against r²SCAN+rVV10": {"on_each_member's_sign": {"agree": 2, "disagree": 0}, "on_each_pair's_order": {"agree": 1, "disagree": 0}, "mean_difference": 0.09, "mean_absolute_difference_as_percent_of_the_mean_size": 30.5, "mean_absolute_difference_in_changes_between_members_as_percent_of_their_mean_size": 36.4}, "ωB97M-V on a cluster against r²SCAN+rVV10": {"on_each_member's_sign": {"agree": 2, "disagree": 0}, "on_each_pair's_order": {"agree": 1, "disagree": 0}, "mean_difference": 0.105, "mean_absolute_difference_as_percent_of_the_mean_size": 35.6, "mean_absolute_difference_in_changes_between_members_as_percent_of_their_mean_size": 21.2}}}, {"quantity": "the largest rise on the whole way from the reactants to the products, any desorption included, in eV", "methods_and_checks": ["Plane-wave PAW DFT on slabs in the DFT code, with no zero-point terms. A learned potential proposed the structures, r²SCAN+rVV10 converged them, and any other method is a single point on those. This sort of step missed our check against measurements. Against 3 measured activation energies of hydrides' and HCl's sticking on Si(001) and Ge(001), with zero-point terms added and the lowest of our mechanisms for each, r²SCAN+rVV10 was off by 0.33 eV on average (98% of their mean size), and too low in each. On the same structures the error was 0.26 eV (77%) in HSE06-D3(BJ), 0.21 eV (62%) in rev-vdW-DF2, 0.19 eV (57%) in RPBE. An apparent activation energy of sticking is only a rough measure of the saddle's energy from the gas. RPBE has no dispersion term, so can put a state that dispersion binds, as it does a large adsorbed molecule, far too high. The methods' agreement is therefore also counted without it. A value “on a cluster” is a hybrid's on the slab, corrected to the named method on a cluster that is cut from it, and so isn't independent of that hybrid's."], "members": [{"member": "Ge, at two bonded surface atoms (bare Ge and bare Ge)", "r²SCAN+rVV10": 0.46, "CCSD(T) on a cluster": 0.59, "HSE06-D3(BJ)": 0.5, "rev-vdW-DF2": 0.57, "RPBE": 0.82, "ωB97M-V on a cluster": 0.6}, {"member": "Si, at two bonded surface atoms (bare Si and bare Si)", "r²SCAN+rVV10": 0.13, "CCSD(T) on a cluster": 0.21, "HSE06-D3(BJ)": 0.11, "rev-vdW-DF2": 0.16, "RPBE": 0.37, "ωB97M-V on a cluster": 0.2}], "agreement": {"margin": 0.03, "all methods but CCSD(T) on a cluster and RPBE and ωB97M-V on a cluster": {"on_each_member's_sign": {"agree": 2, "disagree": 0}, "on_each_pair's_order": {"agree": 1, "disagree": 0}}, "all methods": {"on_each_member's_sign": {"agree": 2, "disagree": 0}, "on_each_pair's_order": {"agree": 1, "disagree": 0}}, "HSE06-D3(BJ) against r²SCAN+rVV10": {"on_each_member's_sign": {"agree": 2, "disagree": 0}, "on_each_pair's_order": {"agree": 1, "disagree": 0}, "mean_difference": 0.01, "mean_absolute_difference_as_percent_of_the_mean_size": 10.2, "mean_absolute_difference_in_changes_between_members_as_percent_of_their_mean_size": 18.2}, "rev-vdW-DF2 against r²SCAN+rVV10": {"on_each_member's_sign": {"agree": 2, "disagree": 0}, "on_each_pair's_order": {"agree": 1, "disagree": 0}, "mean_difference": 0.07, "mean_absolute_difference_as_percent_of_the_mean_size": 23.7, "mean_absolute_difference_in_changes_between_members_as_percent_of_their_mean_size": 24.2}, "CCSD(T) on a cluster against r²SCAN+rVV10": {"on_each_member's_sign": {"agree": 2, "disagree": 0}, "on_each_pair's_order": {"agree": 1, "disagree": 0}, "mean_difference": 0.105, "mean_absolute_difference_as_percent_of_the_mean_size": 35.6, "mean_absolute_difference_in_changes_between_members_as_percent_of_their_mean_size": 15.2}, "RPBE against r²SCAN+rVV10": {"on_each_member's_sign": {"agree": 2, "disagree": 0}, "on_each_pair's_order": {"agree": 1, "disagree": 0}, "mean_difference": 0.3, "mean_absolute_difference_as_percent_of_the_mean_size": 101.7, "mean_absolute_difference_in_changes_between_members_as_percent_of_their_mean_size": 36.4}, "ωB97M-V on a cluster against r²SCAN+rVV10": {"on_each_member's_sign": {"agree": 2, "disagree": 0}, "on_each_pair's_order": {"agree": 1, "disagree": 0}, "mean_difference": 0.105, "mean_absolute_difference_as_percent_of_the_mean_size": 35.6, "mean_absolute_difference_in_changes_between_members_as_percent_of_their_mean_size": 21.2}}}, {"quantity": "the saddle's energy from the gas, in eV", "methods_and_checks": ["Plane-wave PAW DFT on slabs in the DFT code, with no zero-point terms. A learned potential proposed the structures, r²SCAN+rVV10 converged them, and any other method is a single point on those. This sort of step missed our check against measurements. Against 3 measured activation energies of hydrides' and HCl's sticking on Si(001) and Ge(001), with zero-point terms added and the lowest of our mechanisms for each, r²SCAN+rVV10 was off by 0.33 eV on average (98% of their mean size), and too low in each. On the same structures the error was 0.26 eV (77%) in HSE06-D3(BJ), 0.21 eV (62%) in rev-vdW-DF2, 0.19 eV (57%) in RPBE. An apparent activation energy of sticking is only a rough measure of the saddle's energy from the gas. RPBE has no dispersion term, so can put a state that dispersion binds, as it does a large adsorbed molecule, far too high. The methods' agreement is therefore also counted without it. A value “on a cluster” is a hybrid's on the slab, corrected to the named method on a cluster that is cut from it, and so isn't independent of that hybrid's."], "members": [{"member": "Ge, at two bonded surface atoms (bare Ge and bare Ge)", "r²SCAN+rVV10": 0.09, "CCSD(T) on a cluster": 0.17, "HSE06-D3(BJ)": 0.01, "rev-vdW-DF2": 0.25, "RPBE": 0.82, "ωB97M-V on a cluster": 0.12}, {"member": "Si, at two bonded surface atoms (bare Si and bare Si)", "r²SCAN+rVV10": -0.27, "CCSD(T) on a cluster": -0.19, "HSE06-D3(BJ)": -0.4, "rev-vdW-DF2": -0.23, "RPBE": 0.37, "ωB97M-V on a cluster": -0.3}], "agreement": {"margin": 0.03, "all methods but CCSD(T) on a cluster and RPBE and ωB97M-V on a cluster": {"on_each_member's_sign": {"agree": 1, "disagree": 0, "too_close_to_tell": 1}, "on_each_pair's_order": {"agree": 1, "disagree": 0}}, "all methods": {"on_each_member's_sign": {"agree": 0, "disagree": 1, "too_close_to_tell": 1}, "on_each_pair's_order": {"agree": 1, "disagree": 0}}, "HSE06-D3(BJ) against r²SCAN+rVV10": {"on_each_member's_sign": {"agree": 1, "disagree": 0, "too_close_to_tell": 1}, "on_each_pair's_order": {"agree": 1, "disagree": 0}, "mean_difference": -0.105, "mean_absolute_difference_as_percent_of_the_mean_size": 58.3, "mean_absolute_difference_in_changes_between_members_as_percent_of_their_mean_size": 13.9}, "rev-vdW-DF2 against r²SCAN+rVV10": {"on_each_member's_sign": {"agree": 2, "disagree": 0}, "on_each_pair's_order": {"agree": 1, "disagree": 0}, "mean_difference": 0.1, "mean_absolute_difference_as_percent_of_the_mean_size": 55.6, "mean_absolute_difference_in_changes_between_members_as_percent_of_their_mean_size": 33.3}, "CCSD(T) on a cluster against r²SCAN+rVV10": {"on_each_member's_sign": {"agree": 2, "disagree": 0}, "on_each_pair's_order": {"agree": 1, "disagree": 0}, "mean_difference": 0.08, "mean_absolute_difference_as_percent_of_the_mean_size": 44.4, "mean_absolute_difference_in_changes_between_members_as_percent_of_their_mean_size": 0.0}, "RPBE against r²SCAN+rVV10": {"on_each_member's_sign": {"agree": 1, "disagree": 1}, "on_each_pair's_order": {"agree": 1, "disagree": 0}, "mean_difference": 0.685, "mean_absolute_difference_as_percent_of_the_mean_size": 380.6, "mean_absolute_difference_in_changes_between_members_as_percent_of_their_mean_size": 25.0}, "ωB97M-V on a cluster against r²SCAN+rVV10": {"on_each_member's_sign": {"agree": 2, "disagree": 0}, "on_each_pair's_order": {"agree": 1, "disagree": 0}, "mean_difference": 0.0, "mean_absolute_difference_as_percent_of_the_mean_size": 16.7, "mean_absolute_difference_in_changes_between_members_as_percent_of_their_mean_size": 16.7}}}, {"quantity": "the adsorption energy, in eV", "methods_and_checks": ["Plane-wave PAW DFT on slabs in the DFT code, with no zero-point terms. A learned potential proposed the structures, r²SCAN+rVV10 converged them, and any other method is a single point on those. This sort of step missed our check against measurements. Against 3 measured activation energies of hydrides' and HCl's sticking on Si(001) and Ge(001), with zero-point terms added and the lowest of our mechanisms for each, r²SCAN+rVV10 was off by 0.33 eV on average (98% of their mean size), and too low in each. On the same structures the error was 0.26 eV (77%) in HSE06-D3(BJ), 0.21 eV (62%) in rev-vdW-DF2, 0.19 eV (57%) in RPBE. An apparent activation energy of sticking is only a rough measure of the saddle's energy from the gas. RPBE has no dispersion term, so can put a state that dispersion binds, as it does a large adsorbed molecule, far too high. The methods' agreement is therefore also counted without it. A value “on a cluster” is a hybrid's on the slab, corrected to the named method on a cluster that is cut from it, and so isn't independent of that hybrid's."], "members": [{"member": "Ge, at two bonded surface atoms (bare Ge and bare Ge)", "r²SCAN+rVV10": -0.37, "CCSD(T) on a cluster": -0.42, "HSE06-D3(BJ)": -0.49, "rev-vdW-DF2": -0.32, "RPBE": 0.2, "ωB97M-V on a cluster": -0.48}, {"member": "Si, at two bonded surface atoms (bare Si and bare Si)", "r²SCAN+rVV10": -0.4, "CCSD(T) on a cluster": -0.39, "HSE06-D3(BJ)": -0.51, "rev-vdW-DF2": -0.39, "RPBE": 0.21, "ωB97M-V on a cluster": -0.5}], "agreement": {"margin": 0.03, "all methods but CCSD(T) on a cluster and RPBE and ωB97M-V on a cluster": {"on_each_member's_sign": {"agree": 2, "disagree": 0}, "on_each_pair's_order": {"agree": 0, "disagree": 0, "too_close_to_tell": 1}}, "all methods": {"on_each_member's_sign": {"agree": 0, "disagree": 2}, "on_each_pair's_order": {"agree": 0, "disagree": 0, "too_close_to_tell": 1}}, "HSE06-D3(BJ) against r²SCAN+rVV10": {"on_each_member's_sign": {"agree": 2, "disagree": 0}, "on_each_pair's_order": {"agree": 0, "disagree": 0, "too_close_to_tell": 1}, "mean_difference": -0.115, "mean_absolute_difference_as_percent_of_the_mean_size": 29.9, "mean_absolute_difference_in_changes_between_members_as_percent_of_their_mean_size": 33.3}, "rev-vdW-DF2 against r²SCAN+rVV10": {"on_each_member's_sign": {"agree": 2, "disagree": 0}, "on_each_pair's_order": {"agree": 0, "disagree": 0, "too_close_to_tell": 1}, "mean_difference": 0.03, "mean_absolute_difference_as_percent_of_the_mean_size": 7.8, "mean_absolute_difference_in_changes_between_members_as_percent_of_their_mean_size": 133.3}, "CCSD(T) on a cluster against r²SCAN+rVV10": {"on_each_member's_sign": {"agree": 2, "disagree": 0}, "on_each_pair's_order": {"agree": 0, "disagree": 0, "too_close_to_tell": 1}, "mean_difference": -0.02, "mean_absolute_difference_as_percent_of_the_mean_size": 7.8, "mean_absolute_difference_in_changes_between_members_as_percent_of_their_mean_size": 200.0}, "RPBE against r²SCAN+rVV10": {"on_each_member's_sign": {"agree": 0, "disagree": 2}, "on_each_pair's_order": {"agree": 0, "disagree": 0, "too_close_to_tell": 1}, "mean_difference": 0.59, "mean_absolute_difference_as_percent_of_the_mean_size": 153.2, "mean_absolute_difference_in_changes_between_members_as_percent_of_their_mean_size": 133.3}, "ωB97M-V on a cluster against r²SCAN+rVV10": {"on_each_member's_sign": {"agree": 2, "disagree": 0}, "on_each_pair's_order": {"agree": 0, "disagree": 0, "too_close_to_tell": 1}, "mean_difference": -0.105, "mean_absolute_difference_as_percent_of_the_mean_size": 27.3, "mean_absolute_difference_in_changes_between_members_as_percent_of_their_mean_size": 33.3}}}, {"quantity": "the reaction energy, in eV", "methods_and_checks": ["Plane-wave PAW DFT on slabs in the DFT code, with no zero-point terms. A learned potential proposed the structures, r²SCAN+rVV10 converged them, and any other method is a single point on those. This sort of step missed our check against measurements. Against 3 measured activation energies of hydrides' and HCl's sticking on Si(001) and Ge(001), with zero-point terms added and the lowest of our mechanisms for each, r²SCAN+rVV10 was off by 0.33 eV on average (98% of their mean size), and too low in each. On the same structures the error was 0.26 eV (77%) in HSE06-D3(BJ), 0.21 eV (62%) in rev-vdW-DF2, 0.19 eV (57%) in RPBE. An apparent activation energy of sticking is only a rough measure of the saddle's energy from the gas. RPBE has no dispersion term, so can put a state that dispersion binds, as it does a large adsorbed molecule, far too high. The methods' agreement is therefore also counted without it. A value “on a cluster” is a hybrid's on the slab, corrected to the named method on a cluster that is cut from it, and so isn't independent of that hybrid's."], "members": [{"member": "Ge, at two bonded surface atoms (bare Ge and bare Ge)", "r²SCAN+rVV10": -1.6, "CCSD(T) on a cluster": -1.69, "HSE06-D3(BJ)": -1.78, "rev-vdW-DF2": -1.24, "RPBE": -0.61, "ωB97M-V on a cluster": -1.7}, {"member": "Si, at two bonded surface atoms (bare Si and bare Si)", "r²SCAN+rVV10": -2.41, "CCSD(T) on a cluster": -2.43, "HSE06-D3(BJ)": -2.54, "rev-vdW-DF2": -2.21, "RPBE": -1.52, "ωB97M-V on a cluster": -2.44}], "agreement": {"margin": 0.03, "all methods but CCSD(T) on a cluster and RPBE and ωB97M-V on a cluster": {"on_each_member's_sign": {"agree": 2, "disagree": 0}, "on_each_pair's_order": {"agree": 1, "disagree": 0}}, "all methods": {"on_each_member's_sign": {"agree": 2, "disagree": 0}, "on_each_pair's_order": {"agree": 1, "disagree": 0}}, "HSE06-D3(BJ) against r²SCAN+rVV10": {"on_each_member's_sign": {"agree": 2, "disagree": 0}, "on_each_pair's_order": {"agree": 1, "disagree": 0}, "mean_difference": -0.155, "mean_absolute_difference_as_percent_of_the_mean_size": 7.7, "mean_absolute_difference_in_changes_between_members_as_percent_of_their_mean_size": 6.2}, "rev-vdW-DF2 against r²SCAN+rVV10": {"on_each_member's_sign": {"agree": 2, "disagree": 0}, "on_each_pair's_order": {"agree": 1, "disagree": 0}, "mean_difference": 0.28, "mean_absolute_difference_as_percent_of_the_mean_size": 14.0, "mean_absolute_difference_in_changes_between_members_as_percent_of_their_mean_size": 19.8}, "CCSD(T) on a cluster against r²SCAN+rVV10": {"on_each_member's_sign": {"agree": 2, "disagree": 0}, "on_each_pair's_order": {"agree": 1, "disagree": 0}, "mean_difference": -0.055, "mean_absolute_difference_as_percent_of_the_mean_size": 2.7, "mean_absolute_difference_in_changes_between_members_as_percent_of_their_mean_size": 8.6}, "RPBE against r²SCAN+rVV10": {"on_each_member's_sign": {"agree": 2, "disagree": 0}, "on_each_pair's_order": {"agree": 1, "disagree": 0}, "mean_difference": 0.94, "mean_absolute_difference_as_percent_of_the_mean_size": 46.9, "mean_absolute_difference_in_changes_between_members_as_percent_of_their_mean_size": 12.3}, "ωB97M-V on a cluster against r²SCAN+rVV10": {"on_each_member's_sign": {"agree": 2, "disagree": 0}, "on_each_pair's_order": {"agree": 1, "disagree": 0}, "mean_difference": -0.065, "mean_absolute_difference_as_percent_of_the_mean_size": 3.2, "mean_absolute_difference_in_changes_between_members_as_percent_of_their_mean_size": 8.6}}}]}